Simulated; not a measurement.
{"formula": "TiP2S6", "space_group": "Fdd2", "property": "second-order optical susceptibility", "method": {"name": "r²SCAN perturbation theory to third order, for the electrons at low frequency with the ions held", "program": "The DFT code, with our own scripts for the figures over directions", "known_error": "In our tests on 17 crystals with gaps over 1.5 eV in r²SCAN, a main entry was typically 15% from the one measured with infrared light and at worst 3 times it, in NaNO₂, and small entries were far rougher."}, "notes": ["The response has local fields but no excitons, and keeps r²SCAN's own gap, which is about 1.7 eV on its k-mesh, though a mesh can miss the band edges.", "d is half of χ⁽²⁾, in Voigt's notation with x, y and z along a, b and c. Symmetry, and Kleinman's at low frequency, gives the entries that aren't listed, and all change sign in the inverted crystal.", "A powder's d is Kurtz and Perry's root mean square over orientations, which ignores phase matching. The largest d is a size, without its sign.", "The remaining notes are on the crystal's structure and ground state.", "The gap in r²SCAN is typically 20 to 30% too narrow, by our tests."], "caution": "The crystal's structure or ground state is in some doubt; see the notes after the results.", "structure": {"cell": {"a": 7.944, "b": 11.28, "c": 21.172}, "sites": [["Ti", "8a", 0, 0, 0], ["P", "16b", 0.1086, 0.0626, 0.1634], ["S", "16b", 0.0188, 0.2292, 0.1738], ["S", "16b", 0.0308, 0.2723, 0.3293], ["S", "16b", 0.016, 0.2157, 0.9864]], "relaxed_in": "r²SCAN", "starting_structure": "a measured one from the Crystallography Open Database"}, "values": {"powder_d_pm_per_V": 27.7, "largest_d_with_pump_and_harmonic_polarised_alike_pm_per_V": 43.8, "light_polarised_for_that_d": "along c", "d_pm_per_V": {"d33": 43.8, "d32": -38.0, "d31": -7.36}, "refractive_indices_for_light_polarised": {"along a": 2.063, "along b": 2.305, "along c": 2.652}, "miller_ratio_pm_per_V": 0.297}, "ground_state": {"method": "r²SCAN", "program": "dft", "energy_above_hull_meV_per_atom": 0, "magnetic_order": "none"}, "notes_on_the_results": {"notes": ["Miller's ratio is the powder's d over the cube of the mean linear susceptibility. The run bounds its own numerical error at 0.01 pm/V in an entry of d.", "The remaining notes are on the crystal's structure and ground state.", "Its volume ends 9% larger and its cell's a ends 7% longer than in the measured structure from which it began, which is beyond the usual error."]}, "run_times": {"this_property": ["r²SCAN DFPT Raman tensors and χ⁽²⁾ with their ground state (18 atoms, 24 k-points, further k-points of its own for the field's response): 2.9 min on 16 vCPUs (AMD EPYC)."]}}